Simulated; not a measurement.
{"formula": "MnThTe3", "space_group": "Cmcm", "property": "band gap", "method": {"name": "HSE06, without phonons or spin–orbit coupling", "program": "dft", "known_error": "In our tests on eight chalcogenides of divalent manganese, HSE06 missed the measured gap by 0.3 eV on average, and was about 1 eV too narrow in the one oxide."}, "notes": ["Whether the gap is direct is judged in the zone of the magnetic cell, which is twice as large as the crystal's primitive cell and folds its bands.", "HSE06 can hold up moments and open a false gap in a compound that is really a metal, as many with one d electron or a mixed valence are.", "HSE06 with spin–orbit coupling isn't set up here for magnets.", "Spin–orbit coupling, which is left out, may change this gap.", "The remaining notes are on the crystal's structure and ground state.", "r²SCAN+rVV10 can choose the wrong magnetic order, or give one to a crystal that really has none."], "caution": "The crystal's structure or ground state is in some doubt; see the notes after the results.", "structure": {"cell": {"a": 4.295, "b": 13.674, "c": 10.011}, "sites": [["Mn", "4a", 0, 0, 0], ["Th", "4c", 0, 0.2484, 0.25], ["Te", "4c", 0, 0.9187, 0.25], ["Te", "8f", 0, 0.3565, 0.5557]], "relaxed_in": "r²SCAN+rVV10", "starting_structure": "a guess, made by putting other elements into another crystal's structure, and relaxing or resizing it with learned potentials"}, "values": {"band_gap_eV": 0.68, "gap_type": "indirect", "least_direct_gap_eV": 1.05, "band_gap_with_spin_orbit_eV": null}, "ground_state": {"method": "r²SCAN+rVV10", "program": "dft", "energy_above_hull_meV_per_atom": 0, "band_gap_eV": 0.36, "band_gap_with_spin_orbit_eV": 0.18, "magnetic_order": "antiferromagnetic"}, "notes_on_the_results": {"notes": ["The remaining notes are on the crystal's structure and ground state.", "The ground state's band edges weren't searched for again with spin–orbit coupling, so its gap with that may be too wide."]}, "run_times": {"this_property": ["HSE06 single point with band energies, 2 runs (20 atoms, 12 k-points, bands at 5 k-points, spin-polarised): 90 s to 1.8 min each on 16 vCPUs (AMD EPYC).", "PBEsol+U single point, 2 runs (20 atoms, 6 k-points, spin-polarised): 14 to 15 s each on 4 vCPUs (AMD EPYC).", "PBEsol+U search for the lowest filling of the orbitals (20 atoms, 6 k-points, spin-polarised, light settings): 40 s on 4 vCPUs (AMD EPYC).", "Together these used 57 vCPU-minutes."]}}